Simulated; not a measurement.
{"film": "amorphous In–Ga oxide (In:Ga = 1:2)", "defect": "one H in an oxygen vacancy", "method": "Plane-wave PAW DFT in VASP 6.6.1, with the potentials In_d, Ga_d_GW, Zn, O and H, at 450 eV, in a periodic amorphous cell of about 72 metal atoms, made self-consistent at the one k-point (¼, ¼, ¼). Each run begins with a rough one in PBEsol, which in a charged cell gives a BRMIX warning, as it starts from neutral atoms. Every run is a single point at a structure that r²SCAN relaxed in our DFT code, in a cell that a learned potential had quenched. A defect's structure is a minimum from a search about one site. It needn't be the lowest there, nor its charge the stable one. The cell has one defect for about 100 O, and a uniform background cancels any charge. Its O are matched to the perfect film's by the least movement, which also names any vacant site, and a distance from the defect is from the nearest of that site and its H. r²SCAN and LAK are meta-GGAs, and HSE06 is a screened hybrid. A hyperfine coupling, as ESR or ENDOR sees it, is between the cell's one unpaired electron and a nucleus, with the atoms at rest, scalar relativity and no spin–orbit coupling. It has an isotropic (Fermi contact) part and a dipolar one, and its principal values include both. The core's polarisation is included for O, and left out for the metals. The nuclear g-factors are 5.586 for ¹H, −0.758 for ¹⁷O, 1.231 for ¹¹⁵In, 1.344 for ⁶⁹Ga and 0.350 for ⁶⁷Zn, from PySCF's table. An atom's spin is that within its own sphere, so the atoms' spins add up to less than one, and H's small sphere holds only about 37% of a neutral H atom's. The spread is the share of the atoms over which the spin lies, by the participation ratio of their spins' sizes. The pattern's standard deviation is that in field of all the ESR lines together, resolved splittings included, from the couplings of all the cell's In, Ga and H, taken as those isotopes, over all directions, at a g of 2 and in a much greater field. It isn't one line's width, and where one nucleus gives most of it, ESR may see separate lines. In, Ga and Zn count as bonded to O within 2.65, 2.35 and 2.5 Å, and to H within 2.45, 2.2 and 2.25, and H to O within 1.3.", "film's_making": "The film is modelled by 8 cubic, periodic and stoichiometric cells of 180 atoms, with no surface and no hydrogen of their own. A learned potential cooled each from a melt, at 10 K/ps from 1,900 to 700 K, at no pressure. r²SCAN relaxed the cells to zero pressure, though a cube keeps a shear stress of about 1 GPa, and aged them: it put a vacancy (neutral, and +2) or a proton at each O, or a hydride beside each metal atom, relaxed, undid that and relaxed again, and kept any form that was over 0.04 eV lower with no O–O or metal–metal bond. A wider search can still find lower ones. A sputtered or ALD film isn't made so, and its structure may differ.", "known_errors": "Such a form is almost never the stable one, and many sites have none. Of about 2,100, 99% lay over the mean of the two neighbouring charges in HSE06, and a neutral H atom by 1.7 to 3.2 eV. In eight small radicals in r²SCAN, each element's largest principal values were on average within 3% of those of PySCF with all electrons. In another, whose spin lies in a p orbital of O, r²SCAN's isotropic part there was 50% too large, and HSE06's 4%. At a Zn with spin in its d shell, the core's term that is left out can exceed the isotropic coupling. In six defects' cells in r²SCAN, four k-points moved the largest isotropic coupling by at most 3%, though in three the gap closed, so a larger cell, which wasn't tried, might not hold the electron so. LAK's and HSE06's values are at r²SCAN's structure, and would differ at their own. No second code has repeated a film.", "lab_check": "Against the largest principal values at ten nuclei, of interstitial Zn in ZnSe, H in CaF₂, muonium in MgO and the radicals ZnH, GaO and InO, HSE06's median miss was 5%, with eight within 30%, which passes our bars of 15% and three quarters. r²SCAN's was 5%, and LAK's 6%. But the only Ga and In among them, in GaO and InO, were 46 and 68% too small in HSE06, 30 and 44% in r²SCAN, and 10 and 12% in LAK. We found no measured coupling of a vacancy, or in a film.", "series": "Hyperfine couplings: single H atoms in oxygen vacancies in amorphous In–Ga oxide (In:Ga = 1:2)", "cell": {"name": "cell 1, site 140", "atoms_with_no_defect": "In24 Ga48 O108", "side_Å": 13.02, "film's_density_g/cm³": 5.82}, "charge": "0", "hydrogen_is": "H on metal", "metals_about_the_vacant_site_in_the_perfect_film": "In2Ga2", "atoms_within_4_Å_of_the_defect_or_described_below,_by_their_numbers_in_this_cell,_xyz_in_Å": "the vacant site: -0.27 -0.21 0.18; H 179: 0.00 0.00 0.00; Ga 55: -0.32 -0.90 -1.36; In 5: 1.86 0.93 0.29; Ga 24: -2.48 -0.01 0.93; O 178: -1.31 -0.41 2.37; O 131: 0.43 -2.49 -0.61; O 111: -1.13 0.92 -2.06; In 23: 0.26 -1.67 2.32; O 88: -2.38 -1.88 0.31; O 130: -1.95 1.85 0.94; O 98: 1.71 -0.07 2.28; O 150: 1.62 1.79 -1.59; O 138: 2.76 -0.89 -0.35; O 78: 1.11 -0.94 -2.55; Ga 47: 0.27 1.98 -2.79; O 157: -1.81 -1.64 -2.55; O 115: -3.58 0.27 -0.72; Ga 33: 2.21 -2.34 -1.41; In 22: -1.89 2.88 -0.85; O 133: 1.91 2.57 1.63; O 83: 2.00 -2.76 2.02; Ga 50: -1.92 0.07 -3.52; In 2: -3.20 0.19 -6.34; Ga 52: -5.20 -0.05 -4.06; In 10: -3.73 -1.76 -1.28; O 124: -3.50 0.66 -4.15", "about_this_form": ["This form is a separate and much higher structure, and not the next lower charge's form with one electron fewer.", "In r²SCAN this form's highest filled level lies over the conduction edge or within 0.3 eV of it, so in a larger cell the band may take its electrons."], "electrons": "one more than O²⁻, OH⁻, H⁻ and H₂ need", "energy_over_the_mean_of_the_two_neighbouring_charges'_forms_in_HSE06_in_dft,_which_is_positive_if_this_form_is_never_the_stable_one_eV": 2.49, "spin's_spread": {"r²SCAN": 0.03, "LAK": 0.029, "HSE06": 0.026}, "atom_with_the_most_spin_in_its_sphere": {"r²SCAN": "Ga 50", "LAK": "Ga 50", "HSE06": "Ga 50"}, "nuclei,_which_are_any_H_and_the_atoms_with_the_most_spin_or_contact_density": [{"nucleus": "¹H of atom 179", "neighbours_(and_how_many_O_each_metal_has)": "Ga at 1.66 Å (4 O), In at 2.10 Å (6 O); nearest O at 2.53 and 2.60 Å", "spin_in_s,_p_and_d": {"r²SCAN": "0.002 0.000 0.000", "LAK": "0.002 0.000 0.000", "HSE06": "0.002 0.000 0.000"}, "isotropic_coupling_MHz": {"r²SCAN": 9.9, "LAK": 8.5, "HSE06": 8.0}, "principal_values_MHz": {"r²SCAN": [9.1, 9.3, 11.2], "LAK": [7.7, 7.8, 9.9], "HSE06": [7.2, 7.3, 9.4]}}, {"nucleus": "⁶⁹Ga of atom 50", "neighbours": "O at 1.80, 1.87 and 1.96 Å; nearest metal Ga at 2.86 Å", "from_the_defect_Å": 4.01, "in_the_perfect_film": "O at 1.81, 1.85, 1.87 and 1.89 Å; nearest metal In at 2.86 Å", "moved_from_there_Å": 2.11, "spin_in_s,_p_and_d": {"r²SCAN": "0.150 0.096 0.006", "LAK": "0.159 0.099 0.004", "HSE06": "0.158 0.097 0.010"}, "isotropic_coupling_MHz": {"r²SCAN": 3005, "LAK": 3217, "HSE06": 3146}, "principal_values_MHz": {"r²SCAN": [2943, 2946, 3127], "LAK": [3149, 3151, 3352], "HSE06": [3081, 3084, 3272]}}, {"nucleus": "¹⁷O of atom 124", "neighbours_(and_how_many_O_each_metal_has)": "Ga at 1.80 Å (3 O), Ga at 1.85 Å (4 O), In at 2.25 Å (5 O)", "from_the_defect_Å": 5.47, "in_the_perfect_film": "Ga at 1.81 Å (4 O), Ga at 1.85 Å (4 O), In at 2.28 Å (5 O)", "moved_from_there_Å": 0.16, "spin_in_s,_p_and_d": {"r²SCAN": "0.014 0.082 0.000", "LAK": "0.014 0.088 0.000", "HSE06": "0.016 0.083 0.000"}, "isotropic_coupling_MHz": {"r²SCAN": -134, "LAK": -137, "HSE06": -141}, "principal_values_MHz": {"r²SCAN": [-117, -118, -168], "LAK": [-121, -121, -169], "HSE06": [-122, -124, -177]}}, {"nucleus": "¹⁷O of atom 157", "neighbours_(and_how_many_O_each_metal_has)": "Ga at 1.93 Å (4 O), Ga at 1.96 Å (3 O), Ga at 2.05 Å (4 O), In at 2.31 Å (5 O)", "from_the_defect_Å": 3.44, "in_the_perfect_film": "Ga at 1.85 Å (4 O), Ga at 1.89 Å (5 O), In at 2.16 Å (5 O)", "moved_from_there_Å": 0.23, "spin_in_s,_p_and_d": {"r²SCAN": "0.009 0.043 0.000", "LAK": "0.009 0.047 0.000", "HSE06": "0.010 0.043 0.000"}, "isotropic_coupling_MHz": {"r²SCAN": -90, "LAK": -88, "HSE06": -96}, "principal_values_MHz": {"r²SCAN": [-81, -81, -108], "LAK": [-79, -80, -107], "HSE06": [-87, -87, -115]}}, {"nucleus": "⁶⁹Ga of atom 52", "neighbours": "O at 1.82, 1.84, 1.85 and 1.86 Å; nearest metal Ga at 2.97 Å", "from_the_defect_Å": 6.5, "in_the_perfect_film": "O at 1.81, 1.84, 1.85 and 1.86 Å; nearest metal Ga at 2.93 Å", "moved_from_there_Å": 0.14, "spin_in_s,_p_and_d": {"r²SCAN": "0.009 0.006 0.002", "LAK": "0.008 0.006 0.002", "HSE06": "0.008 0.006 0.002"}, "isotropic_coupling_MHz": {"r²SCAN": 181, "LAK": 165, "HSE06": 163}, "principal_values_MHz": {"r²SCAN": [176, 176, 191], "LAK": [159, 160, 176], "HSE06": [158, 158, 173]}}, {"nucleus": "¹¹⁵In of atom 2", "neighbours": "O at 2.03, 2.06, 2.16, 2.22 and 2.25 Å; nearest metal Ga at 3.04 Å", "from_the_defect_Å": 7.1, "in_the_perfect_film": "O at 2.05, 2.05, 2.15, 2.15 and 2.28 Å; nearest metal Ga at 3.02 Å", "moved_from_there_Å": 0.13, "spin_in_s,_p_and_d": {"r²SCAN": "0.005 0.003 0.002", "LAK": "0.004 0.002 0.002", "HSE06": "0.007 0.004 0.002"}, "isotropic_coupling_MHz": {"r²SCAN": 175, "LAK": 120, "HSE06": 192}, "principal_values_MHz": {"r²SCAN": [169, 170, 187], "LAK": [113, 114, 131], "HSE06": [185, 186, 206]}}, {"nucleus": "¹¹⁵In of atom 10", "neighbours": "O at 2.09, 2.11, 2.11, 2.15 and 2.31 Å; nearest metal Ga at 3.09 Å", "from_the_defect_Å": 4.06, "in_the_perfect_film": "O at 2.07, 2.12, 2.14, 2.16 and 2.18 Å; nearest metal Ga at 3.31 Å", "moved_from_there_Å": 0.07, "spin_in_s,_p_and_d": {"r²SCAN": "0.004 0.002 0.001", "LAK": "0.003 0.002 0.001", "HSE06": "0.004 0.002 0.001"}, "isotropic_coupling_MHz": {"r²SCAN": 125, "LAK": 94, "HSE06": 105}, "principal_values_MHz": {"r²SCAN": [123, 123, 130], "LAK": [92, 92, 99], "HSE06": [102, 103, 110]}}], "ESR_pattern's_standard_deviation_mT": {"whole": {"r²SCAN": 123.3, "LAK": 130.1, "HSE06": 128.4}, "without_the_nucleus_that_adds_most": {"r²SCAN": 27.8, "LAK": 20.0, "HSE06": 26.1}}, "run_times": ["r²SCAN single point with spin, and hyperfine couplings, in VASP (180 atoms): 1,586 s on 16 vCPUs (Intel Xeon).", "LAK single point with spin, and hyperfine couplings, in VASP (180 atoms): 1,472 s on 16 vCPUs (Intel Xeon).", "HSE06 single point with spin, and hyperfine couplings, in VASP (180 atoms): 3,981 s on 32 vCPUs (AMD EPYC)."]}